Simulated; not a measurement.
{"formula": "Bi2(CO3)3", "space_group": "I2_13", "property": "piezoelectric response", "method": {"name": "r²SCAN, from the Berry phases and stresses of strained cells, the Born charges and the vibrations at Γ, at 0 K", "program": "dft", "known_error": "In our tests of r²SCAN on three crystals like wurtzite, d₃₃ was 2 to 20% from the measured one, and a soft crystal's coefficients, or those whose electrons' and atoms' parts largely cancel, can be much further off."}, "notes": ["The coefficients are the independent ones of one domain, in Voigt's notation, with x along a and y in the plane of a and b. e is for a held strain, and d for a free crystal. Both change sign in the inverted crystal.", "The values leave out spin–orbit coupling.", "The remaining notes are on the crystal's structure and ground state.", "With spin–orbit coupling a gap in r²SCAN is usually too narrow, so it needn't be nearer the real one than the gap without."], "caution": "Some of these results are doubtful; see the notes after them.", "structure": {"cell": {"a": 9.42}, "sites": [["Bi", "8a", 0.0311, 0.0311, 0.0311], ["C", "12b", 0.3332, 0, 0.25], ["O", "12b", 0.4684, 0, 0.25], ["O", "24c", 0.0006, 0.1307, 0.2668]], "relaxed_in": "r²SCAN", "starting_structure": "a guess, made by putting other elements into another crystal's structure, and relaxing or resizing it with learned potentials"}, "values": {"largest_longitudinal_e_C_per_m2": null, "largest_longitudinal_d_pC_per_N": null, "largest_shear_d_pC_per_N": null, "size_of_hydrostatic_d_pC_per_N": null, "largest_longitudinal_g_mV_m_per_N": null, "largest_thickness_coupling_k2_percent": null, "largest_shear_thickness_coupling_k2_percent": null, "largest_clamped_film_e31f_C_per_m2": null, "largest_harvesting_figure_GPa": null, "e_C_per_m2": null, "d_pC_per_N": null}, "ground_state": {"method": "r²SCAN", "program": "dft", "energy_above_hull_meV_per_atom": 0, "magnetic_order": "none"}, "notes_on_the_results": {"notes": ["The numbers that follow are only as calculated, and are too unsure to count as results. A small error in the forces would change the coefficients e by more than a quarter, mostly through the vibration at 43 cm⁻¹. That vibration's kinetic energy is 48% O and 46% Bi.", "Piezoelectric stress coefficient: e₁₄ = −2.40 C/m². Strain coefficient, for a free crystal, as calculated but too unsure to count: d₁₄ = −667 pC/N.", "Elastic constants, with the atoms free and no field: C₁₁ = 118, C₁₂ = 26.5 and C₄₄ = 3.6 GPa.", "The longitudinal e is largest in size along [111], at −2.78 C/m². Of that, −0.05 comes from the electrons with the atoms held, and −2.73 from the atoms' shifts, to which the vibration at 43 cm⁻¹ (48% O and 46% Bi, by kinetic energy) gives −1.98.", "The coupling k² of a plate's longitudinal thickness vibration is too unsure to count as a result, since a strain or a vibration is so soft that a small error in its stiffness would change it by more than a quarter. A shear thickness vibration's k² is too unsure to count as a result, since a small error in the forces would change it by more than a quarter.", "A clamped film's transverse coefficient e₃₁,f is too unsure to count as a result, since a small error in the forces would change it by more than a quarter.", "The strain coefficients d are too unsure to count one by one, since together they would change by more than a quarter with C₁₁, C₂₂, … C₆₆ each 1 GPa stiffer and the vibrations stiffer by their likely error. Most of that change comes from the vibrations, the lowest of which is at 43 cm⁻¹. So stiffened, the largest longitudinal d would be 132 pC/N and the largest shear coefficient would be 229 pC/N. A plate's largest voltage coefficient g is less sensitive, and is 158 mV m/N in size, with the field along [111]. The crystal isn't polar, so an equal pressure on all sides gives no polarisation.", "Those oversensitive figures came out as follows: the longitudinal k² 13.0%, the shear k² 65.8%, e₃₁,f 6.86 C/m², e₃₁,f²/ε 32.9 GPa, the largest longitudinal d 385.3 pC/N and the largest shear coefficient 667.4 pC/N.", "The remaining notes are on the crystal's structure and ground state.", "Without spin–orbit coupling, a wide gap in r²SCAN of an oxide of Bi is typically within about 10% of the measured edge of absorption."]}, "run_times": {"this_property": ["r²SCAN DFPT Γ-point phonons, permittivity and Born charges with their ground state (28 atoms, 3×3×3 k-mesh, further k-points of its own for the field's response): 66 s on 16 vCPUs (AMD EPYC).", "r²SCAN single point with Berry-phase polarisation, 3 runs (28 atoms, 3×3×3 k-mesh): 14 to 24 s each on 4 vCPUs (AMD EPYC), summing to 58 s.", "Together these used 21 vCPU-minutes."]}}